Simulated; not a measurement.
{"formula": "Y5PS5", "space_group": "C2/m", "property": "band gap", "method": {"name": "HSE06, without phonons or spin–orbit coupling", "program": "dft", "known_error": "In our tests HSE06 closed several narrow gaps, of up to 0.3 eV, and an optical one of 0.75 eV. A zero can also be false where the real crystal has a lower symmetry."}, "notes": ["The calculation keeps the crystal's symmetry, so it could miss a gap that needs orbitals or charges to order, or atoms to pair."], "values": {"band_gap_eV": 0.0}, "structure": {"cell": {"a": 12.453, "b": 5.532, "c": 7.852, "beta": 108.38}, "sites": [["Y", "2a", 0, 0, 0], ["Y", "4i", 0.3365, 0, 0.6657], ["Y", "4i", 0.341, 0, 0.174], ["P", "2b", 0, 0.5, 0], ["S", "2d", 0, 0.5, 0.5], ["S", "4i", 0.1706, 0, 0.3321], ["S", "4i", 0.1717, 0, 0.8404]], "relaxed_in": "r²SCAN", "starting_structure": "a calculated one from the Alexandria database"}, "ground_state": {"method": "r²SCAN", "program": "dft", "energy_above_hull_meV_per_atom": 0, "band_gap_eV": 0.0, "magnetic_order": "none"}, "run_times": {"this_property": ["HSE06 single point with band energies (11 atoms, 60 k-points, bands at 10 k-points): 4.4 min on 16 vCPUs (AMD EPYC)."]}}